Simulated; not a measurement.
{"material": "amorphous Sb₂₉Ge₁₇Te₅₄", "family": "selector and phase-change alloys", "design": {"base": "Te", "second": "Ge", "second_percent": 17, "third": "Sb", "third_percent": 29, "fourth": null, "fourth_percent": 0}, "nominal_atomic_percent": {"Ge": 17.0, "Sb": 29.0, "Te": 54.0}, "method": "One cell of this glass, which learned potentials quenched from the melt and DFT then relaxed. One cell's values scatter about the glass's. The melts were cooled under a load, which was chosen to bring six trial glasses near their measured densities. So fast a quench leaves more disorder than a real glass has, and the composition may really crystallise or unmix. The cells were relaxed in r²SCAN+rVV10 at one k-point, without spin, first by VASP and then more tightly by our DFT code, which moved this cell's atoms by up to 0.09 Å. The density, the neighbours, the spectrum and HSE06's levels are our DFT code's, of the cells as it left them. The moduli, the formation energy and any dielectric constant are VASP's, of the cells as VASP had left them. A cell counts as relaxed if no force is over 0.15 eV/Å. A learned potential proposes how the ions follow a strain or a field, and directions in which it slides are pinned. That can leave one cell's modulus a fifth too high. The moduli are Voigt's averages, an upper bound. Neighbours are counted within 0.4 Å of the sum of their covalent radii but not across four-membered rings, and their means are over the atoms. The mean bond length averages each kind of bond's median. The formation energy is from the elements' crystals and molecules, whose runs had their own cutoff and k-meshes, with no correction. The electrons' responses are plain r²SCAN's. The spectrum is our DFT code's, of independent electrons on a 2×2×2 mesh, with the empty bands raised by HSE06's shift. Tauc's line is fitted where α is 100,000 to 400,000 per cm. The index is at 1550 nm, from that spectrum alone. The index leaves out the defects' absorption, below the Tauc gap or under 0.25 eV in r²SCAN. A nearly gapless cell's index can be a fifth from the others'. In plain r²SCAN this cell's gap is 0.32 eV at Γ, but 0.15 eV on the spectrum's mesh, so a gap at Γ overstates its band gap.", "check_against_measurements": {"summary": "Against measurements on chalcogenide films and glasses, this method's mean error, and its root-mean-square error in a change, were: density 3% low and 4% (32 cases, and 1 with no value); Young's modulus 14% low and 20% (32 cases); index 7% high and 11% (18 cases); dielectric constant κ 4% high and 24% (8 cases, and 2 with no value); Tauc gap 22% low and 29% (27 cases). Over amorphous materials of all sorts, they were 1% high and 2% for 50 bond lengths, and 1% high and 13% for 53 coordination numbers. Between like materials the Tauc gap did no better than predicting no change. There were too few cases to judge dielectric constant κ. No formation energy or thermal conductivity was compared. The check didn't have our DFT code's relaxation, spectra and levels, so the errors with those are untested.", "properties": {"density": {"bar": "met", "least_change_taken_as_resolved": "10%"}, "Young's modulus": {"bar": "missed, with an error in a change of 20%, against a bar of 13% and 44% for predicting no change", "least_change_taken_as_resolved": "22%"}, "refractive index": {"bar": "missed, with an error in a change of 11%, against a bar of 3.5% and 22% for predicting no change", "least_change_taken_as_resolved": "13%"}, "mean bond length": {"bar": "missed, with an error in a change of 2.7% among films, against a bar of 2% and 22% for predicting no change", "least_change_taken_as_resolved": "4%"}, "mean coordination number": {"bar": "missed, with an error in a change of 13% (15% among films), against a bar of 10% and 69% for predicting no change", "least_change_taken_as_resolved": "17%"}}, "failed": {"Tauc gap, between like materials": "an error in a change of 29%, against a bar of 9% and 24% for predicting no change"}}, "atoms_in_the_cell": {"Ge": 17, "Sb": 30, "Te": 55}, "density_g_per_cm3": 5.837, "youngs_modulus_gpa": null, "mean_coordination": 2.863, "mean_bond_length_angstrom": 2.841, "formation_energy_ev_per_atom": 0.032, "refractive_index": 5.23, "tauc_gap_ev": 0.526, "bulk_modulus_gpa": null, "shear_modulus_gpa": null, "hse06_gap_between_levels_at_gamma_ev": 0.478, "failures": ["It gave no response to a field. As VASP had left it, its gap in r²SCAN is under 0.25 eV, which is too narrow for a finite field."], "structure_from_the_learned_potential": {"cubic_cell_side_angstrom": 14.852, "positions_angstrom": {"Ge": [[11.187, 1.357, 1.357], [13.196, 4.637, 1.002], [7.309, 8.609, 9.92], [12.942, 11.499, 0.47], [11.328, 13.784, 8.599], [7.45, 4.937, 1.196], [7.963, 13.783, 0.119], [7.611, 11.46, 1.179], [9.785, 5.31, 1.98], [0.035, 5.176, 9.005], [8.651, 4.057, 12.543], [9.438, 10.868, 6.704], [1.814, 11.483, 8.505], [10.631, 12.941, 3.081], [10.759, 7.999, 8.788], [7.747, 13.357, 4.712], [12.448, 9.973, 8.623]], "Sb": [[0.348, 8.516, 5.446], [4.668, 8.366, 0.664], [12.8, 4.718, 12.162], [10.041, 10.503, 12.83], [2.37, 6.298, 8.137], [14.555, 11.22, 11.713], [10.583, 3.434, 10.74], [6.192, 12.608, 9.041], [12.585, 10.86, 3.144], [3.145, 2.104, 4.342], [2.871, 9.705, 4.546], [14.666, 0.341, 9.075], [2.415, 4.407, 0.798], [4.742, 6.086, 4.397], [4.239, 14.762, 8.856], [7.507, 0.352, 11.764], [3.245, 3.438, 10.857], [7.617, 2.669, 4.336], [3.753, 6.341, 11.168], [0.327, 0.802, 1.294], [0.502, 8.242, 0.566], [8.954, 4.253, 8.055], [10.879, 1.042, 12.442], [6.206, 1.999, 8.242], [13.541, 4.074, 6.921], [5.399, 2.082, 14.539], [3.626, 11.237, 12.095], [7.684, 6.279, 13.635], [0.55, 13.604, 4.982], [11.518, 8.44, 1.757]], "Te": [[9.599, 7.632, 11.159], [4.852, 5.624, 13.76], [1.072, 1.183, 6.363], [13.017, 2.102, 14.086], [1.651, 13.261, 10.906], [13.496, 6.882, 10.44], [11.018, 5.924, 14.482], [2.69, 7.28, 2.491], [13.028, 14.839, 2.998], [8.754, 0.118, 2.454], [7.268, 5.131, 5.687], [0.325, 3.244, 10.796], [0.085, 12.808, 14.095], [4.708, 8.217, 6.233], [8.661, 10.994, 3.549], [0.549, 5.752, 13.881], [13.819, 6.918, 2.595], [8.484, 8.224, 7.394], [5.685, 0.847, 5.509], [12.363, 1.931, 8.369], [6.609, 11.553, 6.502], [0.54, 3.296, 2.717], [2.521, 2.083, 13.972], [11.396, 3.521, 3.001], [1.392, 5.791, 5.522], [13.807, 12.824, 7.645], [5.324, 14.263, 0.427], [10.881, 12.889, 14.39], [11.203, 5.81, 7.192], [5.909, 9.36, 12.762], [4.735, 14.485, 11.635], [2.578, 14.535, 2.934], [10.061, 7.184, 3.8], [2.614, 11.783, 0.289], [5.078, 3.325, 2.283], [0.526, 10.873, 2.683], [4.248, 10.421, 9.328], [6.558, 3.005, 11.214], [10.123, 11.414, 9.305], [8.388, 0.124, 9.085], [3.391, 3.485, 8.005], [11.997, 9.611, 5.996], [12.957, 9.299, 13.799], [5.105, 10.941, 1.978], [8.85, 9.278, 0.268], [2.922, 12.273, 6.095], [12.663, 14.126, 11.053], [0.733, 8.869, 8.214], [9.65, 2.117, 6.336], [1.649, 9.205, 12.103], [8.705, 2.437, 14.63], [6.642, 7.327, 2.485], [6.073, 6.191, 9.63], [7.422, 11.674, 12.406], [10.278, 13.583, 5.714]]}}, "structure_relaxed_by_dft": {"cubic_cell_side_angstrom": 15.018, "positions_angstrom": {"Ge": [[11.209, 1.377, 1.383], [13.158, 4.674, 0.855], [7.483, 8.853, 10.047], [13.191, 11.915, 0.672], [11.363, 13.94, 8.501], [7.464, 5.035, 1.227], [8.021, 13.843, 0.054], [7.661, 11.599, 1.251], [9.847, 5.476, 1.852], [0.106, 5.219, 9.121], [8.854, 4.114, 12.723], [9.484, 10.855, 6.715], [1.574, 11.317, 8.712], [10.885, 13.151, 3.045], [10.94, 8.061, 8.973], [8.056, 13.545, 4.831], [12.59, 10.079, 8.746]], "Sb": [[0.405, 8.182, 5.306], [4.912, 8.453, 0.765], [13.858, 5.03, 12.711], [10.176, 10.837, 13.144], [2.454, 6.282, 8.188], [14.679, 11.531, 11.825], [11.055, 3.634, 11.053], [6.155, 12.511, 9.165], [12.6, 10.836, 3.721], [3.023, 2.027, 4.335], [2.825, 9.678, 4.558], [14.752, 0.386, 9.176], [2.532, 4.429, 0.804], [4.841, 6.136, 4.443], [4.161, 14.587, 8.776], [7.401, 0.447, 11.731], [3.512, 3.639, 11.125], [7.664, 2.923, 4.597], [3.902, 6.629, 11.353], [0.376, 0.774, 1.247], [0.542, 8.769, 0.696], [9.205, 4.325, 8.843], [10.783, 1.014, 12.363], [6.041, 1.675, 8.092], [13.621, 4.197, 7.072], [5.5, 2.011, 14.74], [3.682, 11.333, 12.051], [7.759, 6.332, 13.804], [0.419, 13.711, 5.105], [11.696, 8.604, 1.925]], "Te": [[9.688, 7.7, 11.255], [5.02, 5.586, 13.812], [0.812, 1.208, 6.263], [12.798, 1.904, 14.18], [1.634, 13.376, 10.787], [13.83, 6.969, 10.623], [11.16, 6.169, 14.638], [2.769, 7.463, 2.389], [13.103, 0.104, 2.947], [8.886, 0.09, 2.472], [6.755, 4.974, 6.228], [0.498, 3.322, 11.001], [0.284, 13.008, 14.248], [4.738, 8.31, 6.243], [8.809, 11.207, 3.582], [1.16, 6.221, 13.868], [14.012, 6.896, 2.393], [8.689, 8.342, 7.485], [5.711, 0.83, 5.358], [12.488, 2.077, 8.489], [6.762, 11.75, 6.534], [0.586, 3.308, 2.639], [2.533, 2.052, 14.223], [11.459, 3.618, 2.85], [1.658, 5.561, 5.55], [13.867, 13.061, 7.719], [5.391, 14.361, 0.412], [11.066, 13.196, 14.447], [11.232, 5.827, 7.407], [6.04, 9.674, 12.767], [4.59, 14.908, 11.569], [2.491, 14.615, 2.96], [10.278, 7.085, 3.886], [2.64, 11.666, 0.235], [5.057, 3.221, 2.34], [0.271, 10.877, 2.827], [4.091, 10.367, 9.272], [6.913, 3.2, 11.041], [10.272, 11.542, 9.243], [8.231, 14.832, 9.132], [3.373, 3.313, 8.346], [12.27, 9.316, 6.138], [13.103, 9.663, 14.162], [5.189, 10.974, 2.086], [8.94, 9.473, 0.283], [2.646, 12.244, 6.311], [12.756, 14.345, 11.072], [0.576, 8.565, 8.104], [9.53, 2.373, 6.711], [1.556, 9.461, 12.044], [8.737, 2.322, 14.68], [6.853, 7.353, 2.587], [6.132, 6.504, 9.698], [7.562, 12.07, 12.601], [10.588, 14.013, 5.64]]}}, "structure_as_vasp_had_left_it": {"cubic_cell_side_angstrom": 15.023, "positions_angstrom": {"Ge": [[11.205, 1.4, 1.401], [13.168, 4.668, 0.858], [7.48, 8.859, 10.041], [13.213, 11.879, 0.645], [11.362, 13.942, 8.502], [7.478, 5.001, 1.245], [8.02, 13.844, 0.042], [7.671, 11.596, 1.243], [9.855, 5.498, 1.865], [0.09, 5.227, 9.127], [8.874, 4.124, 12.724], [9.472, 10.86, 6.717], [1.589, 11.324, 8.747], [10.91, 13.17, 3.038], [10.953, 8.064, 8.978], [8.061, 13.547, 4.829], [12.586, 10.112, 8.759]], "Sb": [[0.361, 8.224, 5.305], [4.913, 8.423, 0.752], [13.814, 5.039, 12.707], [10.193, 10.829, 13.131], [2.435, 6.32, 8.187], [14.708, 11.564, 11.833], [11.078, 3.61, 11.038], [6.168, 12.538, 9.152], [12.63, 10.866, 3.693], [2.986, 2.017, 4.339], [2.809, 9.684, 4.559], [14.752, 0.366, 9.238], [2.534, 4.414, 0.813], [4.819, 6.117, 4.451], [4.153, 14.607, 8.771], [7.448, 0.45, 11.694], [3.517, 3.645, 11.123], [7.665, 2.915, 4.571], [3.903, 6.641, 11.364], [0.345, 0.755, 1.242], [0.56, 8.727, 0.66], [9.214, 4.333, 8.831], [10.779, 1.006, 12.401], [6.028, 1.699, 8.076], [13.624, 4.168, 7.078], [5.482, 1.996, 14.725], [3.707, 11.339, 12.089], [7.757, 6.326, 13.832], [0.414, 13.696, 5.108], [11.712, 8.623, 1.907]], "Te": [[9.68, 7.697, 11.258], [5.014, 5.566, 13.824], [0.846, 1.174, 6.311], [12.825, 1.916, 14.205], [1.662, 13.425, 10.826], [13.81, 6.987, 10.621], [11.167, 6.172, 14.637], [2.765, 7.44, 2.377], [13.101, 0.138, 2.999], [8.88, 0.09, 2.478], [6.777, 4.976, 6.214], [0.493, 3.338, 11.016], [0.316, 12.994, 14.278], [4.717, 8.296, 6.262], [8.82, 11.206, 3.576], [1.147, 6.219, 13.861], [14.027, 6.906, 2.393], [8.687, 8.342, 7.484], [5.716, 0.825, 5.353], [12.469, 2.047, 8.499], [6.735, 11.755, 6.515], [0.576, 3.295, 2.649], [2.514, 2.032, 14.219], [11.471, 3.644, 2.871], [1.594, 5.591, 5.558], [13.879, 13.054, 7.747], [5.384, 14.35, 0.41], [11.069, 13.182, 14.475], [11.247, 5.834, 7.397], [6.055, 9.687, 12.793], [4.619, 14.921, 11.566], [2.478, 14.602, 2.965], [10.291, 7.129, 3.886], [2.72, 11.633, 0.27], [5.028, 3.201, 2.332], [0.307, 10.893, 2.807], [4.115, 10.381, 9.294], [6.928, 3.215, 11.033], [10.244, 11.554, 9.254], [8.238, 14.871, 9.069], [3.369, 3.362, 8.333], [12.252, 9.369, 6.141], [13.113, 9.641, 14.123], [5.198, 10.946, 2.096], [8.952, 9.464, 0.273], [2.643, 12.213, 6.314], [12.745, 14.324, 11.103], [0.55, 8.615, 8.112], [9.569, 2.397, 6.669], [1.574, 9.469, 12.051], [8.74, 2.317, 14.681], [6.835, 7.322, 2.607], [6.128, 6.502, 9.694], [7.582, 12.093, 12.594], [10.595, 14.035, 5.644]]}}, "notes_on_the_results": {"why_null": "Values of youngs_modulus_gpa, bulk_modulus_gpa and shear_modulus_gpa that aren't known to be sound are left out."}, "run_times": ["melt and quench on a learned NEP in LAMMPS, and an anneal on PET-MAD-S 1.6, 6 runs (98 to 102 atoms): 837 to 1,395 s each on 4 vCPUs (AMD EPYC).", "r²SCAN+rVV10 relaxation in our DFT code, 6 runs (98 to 102 atoms): 87 to 208 s each on 8 vCPUs (AMD EPYC, Intel Xeon).", "r²SCAN optical spectrum and HSE06 levels in our DFT code, 6 runs (98 to 102 atoms): 103 to 174 s each on 16 vCPUs (AMD EPYC)."]}